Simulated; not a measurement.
{"formula": "SrPuBr6", "space_group": "R-3", "property": "refractive index and optical absorption", "method": {"name": "r²SCAN+rVV10 by independent particles, moved to HSE06's gap, without excitons, local fields, phonons or spin–orbit coupling", "program": "dft", "known_error": "We have no test on magnets, and in our tests on 54 other crystals with direct gaps over 1.2 eV, it missed the refractive index measured below the gap by 3% on average."}, "notes": ["Spin–orbit coupling, which is left out, splits a partly filled f shell, and may change the gap and this spectrum markedly.", "The onsets share the error of HSE06's gap. We have no test on such magnets, and in our tests on four magnetic dioxides of actinides HSE06 missed the measured gap by 0.3 eV on average.", "The remaining notes are on the crystal's structure and ground state.", "A partly filled 5f shell has several states in r²SCAN, and a calculation can end in one that is up to 0.1 eV per atom above the lowest, with another gap and another ranking of the magnetic orders.", "r²SCAN puts the filled 5f levels of plutonium too high and the empty ones too low, so the real gap may be much wider than r²SCAN's, as it was by 1.5 to 2 eV in our tests of three dioxides.", "r²SCAN+rVV10 can choose the wrong magnetic order, or give one to a crystal that really has none."], "caution": "Some of these results are doubtful; see the notes after them.", "values": {"refractive_index_at_long_wavelengths": 1.95, "electronic_permittivity": 3.81, "refractive_index_at_589_nm": 2.19, "refractive_index_at_589_nm_by_polarisation": {"across c": 2.12, "along c": 2.34}, "birefringence_at_long_wavelengths": 0.044, "birefringence_at_589_nm": 0.222, "abbe_number": null, "onset_of_direct_absorption_at_1_per_μm_eV": 2.11, "onset_above_band_gap_eV": 0.02, "onset_of_direct_absorption_at_10_per_μm_eV": 2.67, "direct_absorption_at_589_nm_per_μm": 0.75, "efficiency_of_an_ideal_solar_cell_0.5_μm_thick_by_direct_absorption_percent": 19.6}, "structure": {"cell": {"a": 6.949, "c": 19.983}, "sites": [["Sr", "3a", 0, 0, 0], ["Pu", "3b", 0, 0, 0.5], ["Br", "18f", -0.0024, 0.3616, 0.0857]], "relaxed_in": "r²SCAN+rVV10", "starting_structure": "a calculated one from the Alexandria database"}, "ground_state": {"method": "r²SCAN+rVV10", "program": "dft", "energy_above_hull_meV_per_atom": 32, "magnetic_order": "ferromagnetic", "kind_of_order_is_decided_in_this_method": false}, "notes_on_the_results": {"notes": ["Every transition is moved up by 1.08 eV, which makes the least direct gap 2.10 eV, as in HSE06. That is also its band gap.", "The transition across r²SCAN+rVV10's least direct gap, at Γ, is forbidden or nearly so: its Kane energy 2|p|²/m is under 0.01 eV. No transition at that point up to 3.0 eV higher has a mean Kane energy of 1 eV.", "The polarisations' onsets lie close together: their spread, from where one reaches 1 per μm to where all do, is 0.06 eV.", "Up to 9 eV, the mean ε₂, smoothed by 0.1 eV, has 6 peaks, of which the lowest in energy and the most prominent are 1.8 at 2.8 eV, 2.1 at 4.9 eV, 3.1 at 6.1 eV and 3.4 at 7.3 eV.", "Light of 589 nm lies above the direct gap, so the index there is the real part of a complex one, which we haven't tested and which can change fast with the wavelength. The mean index rises by 0.1079 from 656 to 486 nm, for an Abbe number of 11.1, which doesn't count, since the crystal absorbs at or near those wavelengths.", "Sunlight (AM1.5G) offers 12.5 mA/cm² above the band gap of 2.10 eV, of which a film 500 nm thick on a mirror, with no reflection at its front, absorbs 11.8. With only the radiative loss of a perfect absorber with that gap, a film's efficiency would be 19.6%. That is as uncertain as the absorption near the edge.", "The shift exceeds the gap that it corrects, so the strength of the absorption near the edge is uncertain. Where that absorption is strong, the index is uncertain too, even at long wavelengths. In a magnet one shift for all transitions is crude, and those within an ion's own shell, which colour many such crystals, are missing. With Pu, spin–orbit coupling could lower the edge by anything from almost nothing to about 1.2 eV, and no value from this spectrum is corrected for that. If p, d or f levels of Pu form a band edge, spin–orbit coupling mixes them, which can brighten a weak or forbidden transition, though not one that parity forbids. r²SCAN+rVV10 misplaces the f levels of Pu, so the transitions from or to them are unreliable.", "The remaining notes are on the crystal's structure and ground state.", "The ground state's moments on plutonium are the spins alone, without the orbital moments that spin–orbit coupling brings. The real moments on plutonium, and their order, may be quite different, or they may vanish.", "The magnetic order is undecided, since the lowest states are too close to rank with confidence.", "The gap depends on the order: in r²SCAN+rVV10 and on the same k-points, another state, with opposed spins and no net moment, has a gap that is 0.09 eV wider."]}, "run_times": {"this_property": ["HSE06 single point with band energies, 2 runs (8 atoms, 3×3×3 k-mesh, bands at 3 k-points, spin-polarised): 1.7 to 4.2 min each on 16 vCPUs (Intel Xeon).", "PBEsol+U single point, 2 runs (8 atoms, 16 k-points, spin-polarised): 10 to 13 s each on 4 vCPUs (Intel Xeon).", "PBEsol+U search for the lowest filling of the orbitals (8 atoms, 16 k-points, spin-polarised, light settings): 1.8 min on 4 vCPUs (Intel Xeon).", "r²SCAN+rVV10 single point with independent-particle optics, 2 runs (8 atoms, 200 k-points, spin-polarised): 48 s (1 k-point for the optics, 31 empty bands) and 3.6 min (65 empty bands, k·p interpolation between the k-points) on 16 vCPUs (Intel Xeon).", "Together these used 2.9 vCPU-hours."]}}